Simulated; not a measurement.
{"material": "amorphous SiO₂/largely crystalline HfO₂ with an oxide layer of 50% Nb and 50% Sc, at 10.9×10¹⁴ cations/cm²", "family": "thinner and thicker dipole layers between amorphous silica and largely crystalline hafnia", "design": {"dopant": "Nb", "codopant": "Sc", "share": 50, "cations": 12}, "added_cations_1e14_per_cm2": {"Nb": 5.44, "Sc": 5.44}, "method": "Learned potentials made this structure. NEP89 quenched the two films, and PET-MAD relaxed them, and then, with every mass set to 25 u, melted the middle of the stack at 5000 K, held it at 3200 K for 4.5 ps, cooled it to 1400 K in 9 ps and then to 100 K, and relaxed it. r²SCAN at 500 eV (PAW, Γ point, dipole correction) then relaxed it for up to 12 steps, towards 0.12 eV/Å. Atoms tagged 0 stayed where the potentials put them, and those tagged 2 moved as one body. The undoped stacks' and crystalline oxides' values were calculated beforehand in the DFT code, with the same PAW files. A threshold shift is the vacuum step of a blank, which is the same stack with a layer of HfO₂, less this stack's. The blank's layer has as many cations as this one. What HSE06 adds to the blank is taken from a blank with eight. No cell was tested for whether bonds still join the silica to the hafnia.", "check_against_measurements": "At this dose the method failed its check. With La, Al and Y, mean shifts from the blank were 0.37 V off, where predicting no shift gives 0.29, though the three came out in the measured order. From the stack with no layer, which wasn't the check's zero, they were 0.20 V off. The measured values were interpolated or scaled from other doses, and the other elements and quantities are unchecked at this one. No measured shift was compared for Nb. Measured with Sc alone, in other stacks: −0.05 V for a whole film of its oxide, with fixed charge taken out (Adachi et al., ECS Transactions 11(4), 157, 2007).", "limits": "There is no silicon channel, gate metal or fixed charge, and the layer was put at the interface by hand. The potentials have no explicit long-range electrostatics. PET-MAD's energies favour large dipoles more than r²SCAN's do, so it probably exaggerates differences between layers. The slab's free faces can set its gap. The melt's height is fixed by an assumed volume for each oxide, which the added thickness mostly repeats.", "note": "This is one small glass. Its step scatters from glass to glass by 0.6 to 1.2 V, depending on the layer, so only the mean of many is a prediction. A state's shares are as the DFT code divides it among the atoms, and another division would give other shares.", "zero_of_the_shifts": "The blank only adds HfO₂ to HfO₂, which should shift nothing, yet its vacuum step lies 0.41 ± 0.05 V from that of the stack with no layer, for an unknown cause. So the zero of these shifts is unsure by about that much, and those from the blank were mostly more negative than the measured ones. This layer's mean shift is negative from the blank and positive from the stack with no layer, so the calculation doesn't show which way it moves a threshold.", "threshold_shift_of_all_cells_V": {"mean": -0.199, "standard_error": 0.065, "cells": 128, "mean_from_the_stack_with_no_layer": 0.211}, "r2SCAN": {"vacuum_step_hafnia_less_silica_eV": -1.507, "slab_gap_eV": 3.118, "highest_filled_state_shares": {"O": 0.94, "Si": 0.02, "Hf": 0.01, "Sc": 0.03, "Nb": 0.0}, "lowest_empty_state_shares": {"O": 0.29, "Si": 0.0, "Hf": 0.05, "Sc": 0.04, "Nb": 0.62}, "threshold_shift_V": -0.409, "largest_force_left_eV_per_angstrom": 2.586, "dopants": {"Nb": {"effective_coordination_number": 4.51, "oxygen_bond_angstrom": 1.926, "share_of_its_oxygens_on_Si": 0.14, "share_of_its_oxygens_on_Hf": 0.57}, "Sc": {"effective_coordination_number": 4.56, "oxygen_bond_angstrom": 2.049, "share_of_its_oxygens_on_Si": 0.29, "share_of_its_oxygens_on_Hf": 0.38}}, "Si_O_Si_bridges": 43, "oxygens_on_one_Si": 10, "O_O_bonds": 0}, "structure_from_the_learned_potentials": {"cell_angstrom": [10.5, 10.5, 31.0], "elements": "O Si Si Si O O O Si O O O Si Si O Si O Si Si Si O Si O O Si O O O Si Si O O O O O Si O O Si O O Si O O O O Si O O Si O O O O Si O Si O O O Si Si O O Si O O O O O O O O O O O O O O O Hf O O O Hf O O O Hf O O Hf O Hf O O O O Hf O O O Hf O O Hf O O Hf Hf Hf O O O Hf O Hf O O O O O Hf Hf Hf Hf O O O Hf Hf O O Hf O O O Hf Hf Hf O Hf O O O O O O O O Sc Nb Sc Nb Sc Sc O O O O O Sc O Sc O O O O O O O O O O O O Nb O Nb Nb Nb", "tags": "001111000001101110010001101001100011101001111100110101001111100011011110122121111112121212212111211222211221211221212212121221111222122211212221111111111111111111111111111111111111", "positions_angstrom": [[3.377, 3.662, 6.129], [4.443, 4.417, 7.113], [6.85, 6.175, 9.319], [3.905, 1.956, 12.016], [8.473, 9.391, 21.842], [0.41, 5.599, 11.5], [4.053, 10.207, 8.578], [3.452, 9.07, 7.575], [10.32, 10.194, 5.943], [0.429, 7.787, 7.226], [9.6, 4.135, 7.441], [5.464, 8.372, 12.486], [4.926, 10.254, 10.009], [0.727, 4.237, 5.486], [2.117, 9.357, 15.663], [4.21, 0.766, 11.0], [0.52, 7.198, 11.393], [1.226, 7.245, 8.575], [0.24, 4.218, 8.559], [2.626, 5.48, 13.4], [5.361, 7.169, 7.058], [0.87, 9.965, 8.398], [9.397, 2.346, 5.452], [8.168, 7.701, 11.514], [0.92, 1.201, 10.224], [4.699, 8.564, 6.671], [7.801, 0.622, 12.112], [9.644, 3.925, 5.854], [10.428, 0.563, 9.073], [1.983, 7.546, 11.951], [9.027, 0.491, 9.793], [4.219, 6.012, 6.99], [7.773, 5.666, 8.085], [6.551, 6.678, 6.066], [0.923, 1.529, 11.816], [4.182, 3.312, 11.19], [9.967, 3.824, 9.921], [0.819, 9.331, 6.898], [7.083, 7.803, 12.729], [2.749, 7.837, 8.413], [1.814, 3.294, 6.332], [7.929, 6.489, 10.493], [10.409, 0.495, 12.552], [5.297, 9.402, 13.664], [4.805, 2.121, 13.366], [3.15, 6.386, 12.192], [6.019, 4.172, 6.721], [0.948, 5.666, 8.671], [7.745, 0.04, 10.591], [6.414, 0.38, 9.745], [9.992, 1.498, 7.82], [9.659, 7.697, 12.212], [1.41, 1.772, 5.922], [4.368, 4.518, 10.149], [2.364, 9.515, 6.447], [7.235, 5.285, 6.576], [4.569, 7.044, 12.6], [2.395, 1.586, 12.467], [0.45, 7.799, 9.904], [8.951, 0.639, 13.281], [10.091, 4.222, 11.49], [4.112, 3.984, 8.638], [5.928, 7.349, 8.585], [10.37, 1.303, 6.238], [5.882, 5.108, 10.054], [8.211, 1.256, 17.554], [1.483, 3.366, 7.93], [7.948, 8.956, 10.583], [5.19, 8.922, 10.95], [8.097, 5.719, 14.891], [3.372, 5.667, 10.726], [8.346, 4.826, 5.459], [1.883, 3.5, 20.783], [3.362, 5.328, 23.73], [10.361, 0.077, 23.727], [8.591, 1.61, 21.811], [6.861, 7.856, 23.54], [10.012, 4.472, 20.84], [5.082, 1.261, 21.951], [3.408, 7.661, 21.303], [6.826, 6.852, 19.936], [7.153, 4.504, 20.978], [10.202, 7.218, 15.893], [10.362, 3.854, 25.116], [9.929, 7.17, 19.617], [8.61, 2.561, 25.487], [7.662, 4.14, 18.498], [1.611, 1.191, 24.01], [8.057, 6.699, 17.758], [5.111, 7.813, 25.496], [3.362, 3.853, 25.113], [4.892, 9.171, 21.522], [5.113, 1.19, 24.01], [3.399, 5.209, 19.348], [1.54, 6.701, 21.651], [1.678, 6.912, 18.791], [3.36, 2.602, 23.527], [0.184, 2.619, 21.391], [4.988, 2.512, 17.812], [1.615, 5.001, 25.547], [3.361, 0.075, 23.724], [8.612, 6.446, 24.027], [1.611, 2.56, 25.481], [3.418, 0.973, 19.722], [7.122, 5.121, 16.776], [8.612, 10.257, 25.544], [10.362, 5.33, 23.735], [6.842, 8.279, 21.438], [10.361, 9.11, 25.123], [9.409, 3.011, 18.003], [2.539, 5.609, 16.472], [5.112, 2.559, 25.482], [10.354, 2.606, 23.529], [6.371, 7.972, 18.126], [5.112, 5.0, 25.546], [10.272, 8.124, 21.415], [10.353, 7.857, 23.541], [8.609, 7.814, 25.502], [4.529, 7.893, 16.816], [6.86, 2.604, 23.528], [1.695, 1.205, 21.925], [8.611, 1.194, 24.013], [6.607, 2.622, 21.401], [5.114, 6.442, 24.024], [6.863, 3.853, 25.115], [10.407, 9.725, 20.284], [5.038, 6.444, 21.833], [4.328, 7.57, 19.431], [8.705, 0.164, 20.229], [3.362, 9.109, 25.119], [6.864, 5.329, 23.732], [1.613, 10.256, 25.541], [8.553, 5.614, 19.821], [5.11, 10.256, 25.542], [1.609, 7.814, 25.494], [8.613, 5.002, 25.548], [1.209, 5.095, 19.703], [5.356, 5.381, 20.085], [6.862, 9.108, 25.122], [2.29, 9.272, 21.271], [1.612, 6.443, 24.024], [6.862, 0.076, 23.727], [3.359, 7.854, 23.539], [7.336, 9.217, 19.579], [0.418, 3.026, 12.153], [10.12, 4.944, 18.339], [3.15, 2.69, 15.64], [8.621, 6.818, 21.798], [5.645, 9.989, 17.818], [9.671, 0.465, 16.097], [0.042, 7.745, 17.684], [1.621, 6.389, 14.82], [6.291, 1.197, 17.934], [5.228, 9.594, 15.623], [3.393, 2.967, 19.292], [6.874, 1.432, 19.778], [1.875, 8.394, 17.062], [8.824, 4.37, 12.511], [6.986, 8.35, 16.111], [0.816, 10.268, 15.503], [8.375, 7.868, 14.881], [5.755, 4.134, 15.508], [1.599, 3.589, 16.337], [4.947, 3.458, 20.51], [9.75, 9.348, 17.571], [9.918, 1.906, 19.635], [2.229, 8.182, 14.562], [6.013, 1.099, 15.814], [3.426, 10.254, 15.794], [0.289, 4.548, 14.86], [8.753, 9.942, 14.39], [0.083, 2.247, 16.595], [5.495, 5.85, 17.921], [1.741, 3.58, 18.278], [8.371, 3.6, 16.175], [3.409, 0.307, 21.379], [8.955, 2.017, 14.173], [4.906, 2.538, 15.218], [9.078, 4.062, 14.44], [3.391, 6.783, 17.779]]}, "structure_after_r2SCAN": {"cell_angstrom": [10.5, 10.5, 31.0], "elements": "O Si Si Si O O O Si O O O Si Si O Si O Si Si Si O Si O O Si O O O Si Si O O O O O Si O O Si O O Si O O O O Si O O Si O O O O Si O Si O O O Si Si O O Si O O O O O O O O O O O O O O O Hf O O O Hf O O O Hf O O Hf O Hf O O O O Hf O O O Hf O O Hf O O Hf Hf Hf O O O Hf O Hf O O O O O Hf Hf Hf Hf O O O Hf Hf O O Hf O O O Hf Hf Hf O Hf O O O O O O O O Sc Nb Sc Nb Sc Sc O O O O O Sc O Sc O O O O O O O O O O O O Nb O Nb Nb Nb", "tags": "001111000001101110010001101001100011101001111100110101001111100011011110122121111112121212212111211222211221211221212212121221111222122211212221111111111111111111111111111111111111", "positions_angstrom": [[3.377, 3.662, 6.129], [4.443, 4.417, 7.113], [6.837, 6.168, 9.321], [3.828, 1.94, 11.981], [8.46, 9.323, 21.483], [0.327, 5.555, 11.488], [4.053, 10.207, 8.578], [3.452, 9.07, 7.575], [10.32, 10.194, 5.943], [0.429, 7.787, 7.226], [9.6, 4.135, 7.441], [5.366, 8.357, 12.348], [4.928, 10.265, 9.969], [0.727, 4.237, 5.486], [2.012, 9.794, 15.638], [4.256, 0.798, 10.963], [0.425, 7.154, 11.402], [1.226, 7.245, 8.575], [0.24, 4.218, 8.559], [2.602, 5.463, 13.426], [5.361, 7.169, 7.058], [0.87, 9.965, 8.398], [9.397, 2.346, 5.452], [8.092, 7.697, 11.529], [0.907, 1.231, 10.194], [4.699, 8.564, 6.671], [7.714, 0.574, 12.075], [9.644, 3.925, 5.854], [10.428, 0.563, 9.073], [1.839, 7.46, 12.132], [9.025, 0.492, 9.787], [4.219, 6.012, 6.99], [7.773, 5.666, 8.085], [6.551, 6.678, 6.066], [0.848, 1.501, 11.791], [4.133, 3.328, 11.207], [9.95, 3.784, 9.89], [0.819, 9.331, 6.898], [6.935, 7.84, 12.643], [2.749, 7.837, 8.413], [1.814, 3.294, 6.332], [7.905, 6.468, 10.503], [10.317, 0.45, 12.456], [5.048, 9.433, 13.44], [4.618, 2.057, 13.395], [3.086, 6.315, 12.171], [6.019, 4.172, 6.721], [0.948, 5.666, 8.671], [7.731, 0.006, 10.548], [6.42, 0.345, 9.675], [9.992, 1.498, 7.82], [9.588, 7.662, 12.204], [1.41, 1.772, 5.922], [4.329, 4.52, 10.147], [2.364, 9.515, 6.447], [7.235, 5.285, 6.576], [4.488, 7.021, 12.506], [2.33, 1.508, 12.398], [0.494, 7.79, 9.93], [8.874, 0.563, 13.231], [10.027, 4.166, 11.453], [4.112, 3.984, 8.638], [5.928, 7.349, 8.585], [10.37, 1.303, 6.238], [5.831, 5.138, 10.07], [8.006, 1.276, 17.332], [1.483, 3.366, 7.93], [7.963, 8.923, 10.53], [5.125, 8.88, 10.814], [7.864, 5.731, 14.678], [3.266, 5.644, 10.685], [8.346, 4.826, 5.459], [1.72, 3.324, 20.369], [3.259, 5.299, 23.47], [10.258, 0.048, 23.467], [8.483, 1.508, 21.555], [6.758, 7.826, 23.28], [9.963, 4.434, 20.89], [4.924, 1.234, 21.677], [3.363, 7.506, 20.99], [6.827, 6.785, 19.554], [7.035, 4.414, 20.88], [10.26, 7.308, 16.111], [10.259, 3.825, 24.855], [9.834, 7.064, 19.358], [8.507, 2.531, 25.227], [7.414, 4.403, 18.339], [1.508, 1.161, 23.749], [7.509, 6.919, 16.895], [5.008, 7.783, 25.235], [3.259, 3.823, 24.852], [4.757, 9.134, 21.254], [5.01, 1.16, 23.749], [3.318, 5.56, 20.139], [1.321, 6.648, 21.453], [1.743, 6.946, 18.582], [3.257, 2.572, 23.266], [0.039, 2.522, 21.143], [4.732, 2.473, 17.52], [1.512, 4.971, 25.286], [3.258, 0.045, 23.464], [8.508, 6.417, 23.767], [1.508, 2.531, 25.22], [3.217, 0.809, 19.492], [6.725, 5.07, 16.501], [8.509, 10.228, 25.283], [10.259, 5.301, 23.474], [6.728, 8.186, 21.164], [10.258, 9.08, 24.862], [9.05, 3.037, 17.833], [2.317, 5.942, 16.115], [5.008, 2.53, 25.221], [10.251, 2.576, 23.268], [6.139, 8.176, 17.91], [5.009, 4.97, 25.285], [10.207, 8.118, 21.135], [10.25, 7.828, 23.28], [8.506, 7.784, 25.242], [4.407, 7.896, 16.468], [6.757, 2.574, 23.267], [1.552, 1.103, 21.667], [8.508, 1.164, 23.752], [6.466, 2.498, 21.139], [5.011, 6.412, 23.763], [6.76, 3.823, 24.855], [10.288, 9.517, 19.671], [5.198, 6.573, 21.601], [4.34, 7.698, 19.085], [8.594, 0.119, 19.882], [3.259, 9.079, 24.858], [6.76, 5.299, 23.472], [1.51, 10.226, 25.28], [8.535, 5.474, 19.857], [5.007, 10.226, 25.281], [1.506, 7.784, 25.234], [8.51, 4.972, 25.287], [1.228, 5.179, 19.722], [5.326, 5.305, 19.88], [6.759, 9.078, 24.861], [2.116, 9.105, 21.019], [1.509, 6.414, 23.763], [6.759, 0.046, 23.467], [3.256, 7.824, 23.278], [7.141, 9.254, 19.333], [0.359, 2.998, 12.155], [10.057, 4.711, 18.406], [2.728, 2.938, 15.495], [8.52, 6.78, 21.564], [5.196, 10.08, 17.779], [9.497, 0.683, 15.893], [0.137, 8.204, 17.736], [1.433, 6.707, 14.492], [6.06, 1.163, 17.651], [5.03, 9.715, 15.345], [3.254, 2.788, 19.027], [6.824, 1.438, 19.492], [1.757, 9.006, 17.15], [8.688, 4.274, 12.374], [6.776, 9.047, 16.1], [0.74, 10.693, 15.341], [8.262, 7.911, 15.45], [5.385, 4.099, 15.305], [1.351, 4.007, 16.312], [4.873, 3.368, 20.079], [9.411, 9.521, 17.234], [9.739, 1.87, 19.391], [2.165, 8.497, 14.672], [5.877, 1.143, 15.663], [3.339, 10.717, 15.698], [0.019, 4.798, 14.71], [8.727, 9.867, 14.335], [-0.063, 2.534, 16.578], [4.997, 5.603, 17.756], [2.247, 4.218, 18.084], [8.061, 3.624, 16.017], [3.263, 0.128, 21.143], [8.879, 1.951, 14.137], [4.48, 2.499, 15.222], [8.874, 4.138, 14.31], [3.383, 6.746, 17.475]]}, "run_times": ["melt and quench of 2 cells with the learned potential PET-MAD, 64 runs (180 atoms): 2,268 to 5,567 s each on 4 vCPUs (AMD EPYC, Intel Xeon).", "r²SCAN relaxation, 128 runs (180 atoms): 93 to 1,139 s each on 16 vCPUs (AMD EPYC, Intel Xeon).", "HSE06 single point, 4 runs (180 atoms): 490 to 1,133 s each on 16 vCPUs (AMD EPYC, Intel Xeon)."]}